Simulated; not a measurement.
{"formula": "CsErZnSe3", "space_group": "Cmcm", "property": "point defect", "of": {"defect": "Zr on Er's site"}, "method": {"name": "HSE06 supercell at one k-point, with the atoms held where r²SCAN+rVV10 left them after a search in PBEsol, and corrected for its size", "program": "VASP 6.6.1, with our DFT code for the band gap and the permittivities, and pydefect 0.10.1 for the correction"}, "notes": ["Charges from +1 to −1 were calculated, in a supercell of 48 atoms whose images lie 10.0 Å apart. There, at one mean-value k-point, away from Γ, VASP relaxed eleven defect structures with PBEsol, and then, with r²SCAN+rVV10, the best at each charge that the defect held. A relaxation stops, often at its first step in the second functional, once it is predicted to gain under 4 meV more in the first or 8 meV in the second, and that gain is counted. One that runs out of steps may have up to 50 meV left. The size correction (after Kumagai and Oba) uses a static permittivity of 6.7 to 12.3 by axis.", "Where Zr has a partly filled d or f shell, its levels are less sure, since its structures and spins come from semilocal functionals, and a hybrid too can misplace such a shell.", "Each charge's spin was chosen at a k-point that splits degenerate levels, and in PBEsol unless another came close there, so a higher one may be the true one. Only the nearest neighbours are listed, so longer bonds may be left out.", "The remaining notes are on the crystal's structure and ground state.", "Er is calculated as trivalent, with its 4f electrons held in the core, so their moment and levels are left out. Its PAW file is pslibrary's, regenerated with an added f projector that was set by agreement with VASP.", "The gap in r²SCAN+rVV10 is usually too narrow, but the 4f levels that are left out, above all Pr's and Tb's, can really lie inside a wide gap, and make the real one narrower still."], "caution": "Some of these results are doubtful; see the notes after them.", "values": {"host_band_gap_eV": 3.05, "stable_charges": [1, 0, -1], "transition_levels": [{"charges": "+1/0", "above_valence_band_eV": 1.99, "below_conduction_band_eV": 1.05}, {"charges": "0/-1", "above_valence_band_eV": 2.92, "below_conduction_band_eV": 0.12}]}, "structure": {"cell": {"a": 4.092, "b": 15.799, "c": 10.8}, "sites": [["Cs", "4c", 0, 0.2587, 0.25], ["Er", "4a", 0, 0, 0], ["Zn", "4c", 0, 0.5407, 0.25], ["Se", "4c", 0, 0.946, 0.25], ["Se", "8f", 0, 0.3817, 0.5564]], "relaxed_in": "r²SCAN+rVV10", "starting_structure": "a measured one from the Crystallography Open Database"}, "ground_state": {"method": "r²SCAN+rVV10", "program": "our DFT code", "energy_above_hull_meV_per_atom": 0, "magnetic_order_without_4f_moments": "none"}, "notes_on_the_results": {"notes": ["VASP then ran HSE06 on three of the defect's structures and on the perfect cell, with the atoms held. Those are the states that were stable in r²SCAN or might become so, with any other spin that lay lowest in PBEsol but that neither of the two could hold, and the hybrid hasn't tested any other charge. The valence-band top is the perfect cell's highest level, moved by r²SCAN's step from its k-point to the true top, and the gap of 3.0 eV is HSE06's by our DFT code. The 4f electrons of Er are held in the core, so any band edge, level or trapping that they would bring is left out.", "As the Fermi level rises through the gap, the defect's charge goes from +1 to 0, then −1. (+1/0) lies 1.99 eV above the valence-band top and 1.05 eV below the conduction-band bottom. (0/−1) lies 2.92 eV above the valence-band top and 0.12 eV below the conduction-band bottom.", "Counting from the valence-band top, the study from r²SCAN+rVV10's energies, in the same gap, has (+1/0) at 1.99 eV; (0/−1) at 2.79 eV.", "At a charge of +1, it has 6 Se at 2.72 to 2.76 Å and 4 Zn at 3.45 Å, where Er had 6 Se at 2.84 Å and 4 Zn at 3.45 Å. At a charge of 0, with one unpaired electron and 91% of the atoms' spin on one Zr, it has 6 Se at 2.79 Å and 4 Zn at 3.42 to 3.45 Å, where Er had 6 Se at 2.84 Å and 4 Zn at 3.45 Å. At a charge of −1, with two unpaired electrons and 80% of the atoms' spin on one Zr, it has 6 Se at 2.81 to 2.85 Å and 4 Zn at 3.42 to 3.45 Å, where Er had 6 Se at 2.84 Å and 4 Zn at 3.45 Å.", "HSE06 often makes so wide a gap too narrow, by a few tenths of an eV or, in the widest, by over 2 eV, so levels may lie further from one edge or both than is given, and one just inside the true gap may be missed."], "on_the_method": {"known_error": "Twenty donors' levels were 0.13 eV from measured ones on average, but the eight deeper than 0.1 eV were 0.3 off and the worst 1.2."}}, "run_times": {"this_property": ["Our DFT code, r²SCAN single point, 2 runs (12 atoms): 16 s (48 k-points) and 25 s (120 k-points) on 4 vCPUs (Intel Xeon).", "Our DFT code, r²SCAN single point with band energies (12 atoms, 48 k-points, bands at 49 k-points): 9 s on 16 vCPUs (AMD EPYC).", "Our DFT code, r²SCAN single point with band energies (12 atoms, 48 k-points, bands at 8 k-points): 17 s on 4 vCPUs (Intel Xeon).", "Our DFT code, HSE06 single point with band energies (12 atoms, 48 k-points, bands at 1 k-point): 5.4 min on 16 vCPUs (Intel Xeon).", "Our DFT code, r²SCAN single point with band energies (12 atoms, 81 k-points, bands at 4 k-points): 59 s on 4 vCPUs (Intel Xeon).", "Our DFT code, r²SCAN DFPT Γ-point phonons, permittivity and Born charges with their ground state (12 atoms, 81 k-points, 768-point k-mesh for the field's response in a reduced basis): 32 min on 16 vCPUs (Intel Xeon).", "pydefect, finite-size charge corrections, 13 runs: 2 to 4 s each on 4 vCPUs (AMD EPYC), summing to 31 s.", "Its runs, timed or not, include those on the perfect crystal, and the semilocal search for the defect's structures."]}}